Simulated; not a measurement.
{"formula": "Mg6Ir2Pt", "space_group": "P-3m1", "property": "Mössbauer parameters", "of": {"nucleus": "193Ir"}, "method": {"name": "r²SCAN", "program": "dft", "known_error": "These runs use's own PAW data, which differ from the ground state's."}, "notes": ["Spin–orbit coupling is left out, which can move the gradients at and beside Ir and Pt. In our tests it moved some heavy elements' by next to nothing, and Bi's in Bi₂Se₃ by over half.", "The line was fitted to shifts from −2.26 to +0.26 mm/s, so one outside that range may be further off."], "structure": {"cell": {"a": 4.505, "c": 8.446}, "sites": [["Mg", "2c", 0, 0, 0.3009], ["Mg", "2d", "1/3", "2/3", 0.0925], ["Mg", "2d", "1/3", "2/3", 0.4333], ["Ir", "2d", "1/3", "2/3", 0.7561], ["Pt", "1a", 0, 0, 0]], "relaxed_in": "r²SCAN", "starting_structure": "a calculated one from the Alexandria database"}, "values": {"sites": {"Ir": {"isomer_shift_mm_per_s": 0.31, "quadrupole_splitting_mm_per_s": -0.53, "Vzz_1e21_V_per_m2": -3.45, "asymmetry": 0, "Vzz_axis": "along c (towards a neighbouring Mg)"}}}, "ground_state": {"method": "r²SCAN", "program": "dft", "energy_above_hull_meV_per_atom": 42, "magnetic_order": "none"}, "notes_on_the_results": {"notes": ["The parameters are for atoms at rest. Velocities are for the γ ray of 73 keV. The splitting has the sign of eQVzz, for the ground level's tabulated quadrupole moment Q of +751 mb (Stone, IAEA, INDC(NDS)-0833, 2021).", "At Ir, a coarser mesh of k-points changes the quadrupole splitting by 0.04 mm/s.", "By Löwdin's projections in the DFT code, Ir's d orbitals hold 8.75 electrons, and dxy + dx²−y² − (dxz + dyz)/2 − dz² is +0.06, with z along the axis of Vzz. These counts move charge from anions to cations, so they compare only between sites with like neighbours, and to about 0.03 electron. A positive imbalance makes Vzz more positive, but uneven p orbitals, which aren't counted, often outweigh it.", "The isomer shift is against Ir metal, from the density at the nucleus by a straight line that is fitted to the measured shifts of 7 sites. So few sites make the known error itself unsure, and five of them are complex ions, which we calculated in salts of our own choice."]}, "run_times": {"this_property": ["r²SCAN single point with electric field gradients (9 atoms, 3,087 k-points): 36 s on 4 vCPUs (Intel Xeon).", "r²SCAN single point with electric field gradients on a coarser k-mesh as a check (9 atoms, 1,536 k-points): 30 s on 4 vCPUs (Intel Xeon).", "r²SCAN single point (9 atoms, 726 k-points): 24 s on 4 vCPUs (AMD EPYC).", "Together these used 6.0 vCPU-minutes."]}}